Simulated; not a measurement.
{"formula": "SrEuCu2S2F2", "space_group": "P4mm", "property": "Bader charges", "method": {"name": "r²SCAN, with Bader's analysis of the density", "program": "our DFT code", "known_error": "In our tests on over 100 crystals, our DFT code's and VASP's mean charges of an element differed by 0.01 e in the median, and by about 0.3 e at most, in perchlorates, where our DFT code's match a calculation with all the electrons."}, "notes": ["A Bader charge is not an oxidation state: in a salt it's usually smaller, and in an alloy it also counts how the atoms share the space.", "Our own script averages the atoms' charges, and gives any maximum of the density on a bond between two like atoms of a non-metal or metalloid to those atoms.", "The remaining notes are on the crystal's structure and ground state.", "r²SCAN can make the volume of a compound of divalent Eu 5% too small.", "r²SCAN puts europium's filled 4f states too high, so the real gap may be much wider than r²SCAN's.", "r²SCAN can choose the wrong magnetic order, or give one to a crystal that really has none."], "caution": "The crystal's structure or ground state is in some doubt; see the notes after the results.", "structure": {"cell": {"a": 3.916, "c": 8.632}, "sites": [["Sr", "1a", 0, 0, 0], ["Eu", "1b", 0.5, 0.5, 0.3441], ["Cu", "2c", 0.5, 0, 0.6655], ["S", "1a", 0, 0, 0.5039], ["S", "1b", 0.5, 0.5, 0.8285], ["F", "2c", 0.5, 0, 0.1704]], "relaxed_in": "r²SCAN", "starting_structure": "a calculated one from the Open Quantum Materials Database"}, "values": {"mean_charges_e": {"Sr": 1.62, "Eu": 1.59, "Cu": 0.42, "S": -1.17, "F": -0.85}, "mean_basin_volumes_Å3": {"Sr": 16.5, "Eu": 17.8, "Cu": 12.6, "S": 23.4, "F": 13.1}}, "ground_state": {"method": "r²SCAN", "program": "our DFT code", "energy_above_hull_meV_per_atom": 38, "magnetic_order": "ferromagnetic", "kind_of_order_is_decided_in_this_method": false}, "notes_on_the_results": {"notes": ["The remaining notes are on the crystal's structure and ground state.", "The magnetic order is undecided, since the lowest states are too close to rank with confidence.", "The gap depends on the order: in r²SCAN and on the same k-points, another state, with opposed spins and no net moment, has a gap that is 0.08 eV wider."]}, "run_times": {"this_property": ["Our DFT code, r²SCAN single point with Bader charges (8 atoms, 392 k-points, spin-polarised): 2.8 min on 4 vCPUs (Intel Xeon)."]}}